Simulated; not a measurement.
{"formula": "ZnIn6Ga", "space_group": "Amm2", "property": "orbital make-up of the electronic states", "method": {"name": "r²SCAN, with Löwdin's projections of the states", "program": "our DFT code", "known_error": "In our tests on 61 crystals, our DFT code and VASP agreed within 0.05 eV on a centre and 1 point on a share nine times in ten, but another choice of orbitals often changes a share by 10 to 60% of itself, and typically moves a centre by 0.1 eV, or by 0.3 for an early metal's d and 0.7 for a metal's p."}, "notes": ["Our DFT code projects the states on free atoms' orbitals, made orthogonal by Löwdin's method, and our own script averages over energy, so counts and shares are approximate.", "A shell's centre is the mean energy of the middle 80% of its filled states, over all its element's atoms, and its marks are the means around their 10% and 90% points. Its count includes its share of the bonds, so a formally empty shell has one too.", "In our tests against measurement (in arXiv:1505.05245 and arXiv:2007.11150), r²SCAN put the d states of Zn and Cd 1.6 to 3.2 eV too high.", "Energies are from the Fermi level, and states are counted down to −17 eV. A shell may have gaps between its marks, so its centre is a mean and needn't be a level. Weight in a distant band can pull a mark far out, and the centre too.", "Densities of states are of both spins, and are converged to about 5%, except beside narrow peaks and in dips. Those at the Fermi level are averaged over about 0.1 eV, so beside a steep edge they take in its tail.", "The rest of the states lies in shells that aren't named, such as most elements' outer s, or in no orbital, as between the atoms. Most metals' empty p shells aren't projected on, so their neighbours' counts and shares take in part of that weight.", "These states are calculated without spin–orbit coupling, which would split In 5p."], "values": {"filled_shells": {"Zn 3d": {"electrons_per_atom": 10.0, "centre_eV": -7.48, "lower_mark_eV": -7.6, "upper_mark_eV": -7.3}, "In 5s": {"electrons_per_atom": 1.3, "centre_eV": -4.69, "lower_mark_eV": -8.6, "upper_mark_eV": -1.1}, "In 5p": {"electrons_per_atom": 1.8, "centre_eV": -3.69, "lower_mark_eV": -8.1, "upper_mark_eV": -0.6}, "Ga 4s": {"electrons_per_atom": 1.4, "centre_eV": -5.18, "lower_mark_eV": -9.0, "upper_mark_eV": -1.3}, "Ga 4p": {"electrons_per_atom": 1.9, "centre_eV": -3.46, "lower_mark_eV": -7.9, "upper_mark_eV": -0.5}}, "states_at_the_fermi_level_per_eV_per_atom": 0.41, "mean_states_per_eV_per_atom_in_ranges_from_the_fermi_level": {"−1.5 to 0 eV": 0.42, "−0.3 to 0 eV": 0.43, "0 to 0.3 eV": 0.42, "0 to 1.5 eV": 0.43}, "shares_at_the_fermi_level_percent": {"In 5p": 54, "In 5s": 23, "Ga 4p": 11, "Ga 4s": 3, "the rest": 9}, "states_at_the_fermi_level_per_eV_per_atom_of_its_element": {"Zn 3d": 0.007, "In 5s": 0.13, "In 5p": 0.29, "Ga 4s": 0.11, "Ga 4p": 0.37}}, "structure": {"cell": {"a": 4.239, "b": 10.209, "c": 8.869}, "sites": [["Zn", "2a", 0, 0, 0], ["In", "2a", 0, 0, 0.4704], ["In", "2b", 0.5, 0, 0.7385], ["In", "4d", 0, 0.2393, 0.2327], ["In", "4e", 0.5, 0.228, 0.9826], ["Ga", "2b", 0.5, 0, 0.2132]], "relaxed_in": "r²SCAN", "starting_structure": "a calculated one from the Alexandria database"}, "ground_state": {"method": "r²SCAN", "program": "our DFT code", "energy_above_hull_meV_per_atom": 95, "magnetic_order": "none"}, "notes_on_the_results": {"notes": ["Within 1.5 eV of the Fermi level the density of states, per eV and atom and averaged over about 0.1 eV, is highest (0.46) at +0.40 eV. Within 1.5 eV of the Fermi level it is lowest (0.40) at +0.75 eV."]}, "run_times": {"this_property": ["Our DFT code, r²SCAN single point with density of states (8 atoms, 324 k-points, 1,600-point k-mesh for the density of states): 46 s on 16 vCPUs (AMD EPYC)."]}}